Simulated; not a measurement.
{"formula": "Ca2ZnHfS5", "space_group": "Cmc2_1", "property": "band gap", "method": {"name": "HSE06, without phonons or spin–orbit coupling, but for the values that name the coupling", "program": "dft", "known_error": "In our tests on 150 semiconductors to which it gave 1 to 4 eV, HSE06 missed the measured gap by 0.3 eV on average, and was up to about 1 eV too narrow in ionic ones."}, "notes": ["The change that spin–orbit coupling makes to the gap is from HSE06 made self-consistent with it.", "Coordinates of k are in the reciprocal axes of the conventional cell."], "values": {"band_gap_eV": 1.96, "gap_type": "indirect", "valence_top_at": "Γ", "conduction_bottom_at": "zone-boundary point k = (0, 1, 0)", "least_direct_gap_eV": 2.05, "least_direct_gap_at": "Γ", "band_gap_with_spin_orbit_eV": 1.95, "least_direct_gap_with_spin_orbit_eV": 2.04}, "structure": {"cell": {"a": 3.786, "b": 16.506, "c": 12.327}, "sites": [["Ca", "4a", 0, 0.0935, 0], ["Ca", "4a", 0, 0.1255, 0.3484], ["Zn", "4a", 0, 0.4407, 0.222], ["Hf", "4a", 0, 0.2172, 0.6355], ["S", "4a", 0, 0.0617, 0.6134], ["S", "4a", 0, 0.2751, 0.9922], ["S", "4a", 0, 0.2958, 0.274], ["S", "4a", 0, 0.3663, 0.6622], ["S", "4a", 0, 0.4998, 0.3865]], "relaxed_in": "r²SCAN", "starting_structure": "a calculated one from the Alexandria database"}, "ground_state": {"method": "r²SCAN", "program": "dft", "energy_above_hull_meV_per_atom": 62, "band_gap_eV": 1.43, "band_gap_with_spin_orbit_eV": 1.43, "magnetic_order": "none"}, "run_times": {"this_property": ["HSE06 single point with band energies (18 atoms, 81 k-points, bands at 3 k-points): 41 s on 32 vCPUs (AMD EPYC).", "HSE06 single point with band energies (18 atoms, 10 k-points, bands at 1 k-point): 13 s on 16 vCPUs (AMD EPYC).", "HSE06+SOC single point with band energies (18 atoms, 10 k-points, bands at 1 k-point): 52 s on 32 vCPUs (AMD EPYC).", "Together these used 53 vCPU-minutes."]}}